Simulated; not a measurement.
{"step": "Sc(C2H4)Cp2* → ScCp2* + C2H4*", "abbreviations": {"Cp": "cyclopentadienyl, C5H5"}, "face": "Al₃Sc(111)", "about": "Part of a network of reactions for the thermal atomic layer deposition of Al3Sc on itself. The slab was cut from the crystal at rev-vdW-DF2's lattice (a = 4.094 Å), and is 7.3 Å thick, with its lowest 50% of atoms held and Al and Sc outermost. In rev-vdW-DF2 it had the lowest surface energy of 9 endings of 5 low-index faces that aren't polar, each in its smallest cell, at chemical potentials midway between those of the film's equilibria with its two neighbouring solids. In rev-vdW-DF2's tests of this slab with Cl, CO and an adatom, a finer k-mesh than the energies' moved an energy of adsorption by up to 0.03 eV (2.3%), a wider cell (where the site was the same) by 0.04 eV (2.8%), and more held layers by 0.11 eV (7.6%), where the percentages are of those energies' mean size.", "method": "Plane-wave PAW DFT in our DFT code. rev-vdW-DF2 made the structures and vibrations, from starts that learned potentials proposed, and r²SCAN+rVV10, optB88-vdW and RPBE are single points on those structures. optB88-vdW is close kin to rev-vdW-DF2, so their agreement shows little, and RPBE has no dispersion, so it binds large fragments too weakly. A star marks what is adsorbed. Each fragment is alone in its cell on a clean face, where a film that grows is crowded and rough. Energies are electronic, with no zero-point energy unless they say so. The slab is Al84Sc28, with its lowest 56 atoms held, in a cell of 2.03 nm² by 27.5 Å, with a dipole correction. Its k-mesh is 2×2 shifted for structures and 2×2 shifted for energies, which are extrapolated from a Gaussian smearing of 0.2 eV. Each energy had a search for lower electronic states. rev-vdW-DF2's also tested for a magnet, and the other methods have spin only where it found one. Wavenumbers are with the slab held still, so by the reduced mass the stretch of a bond to one of its atoms is too low, by up to about half where that atom is much the lighter. Reactants and products are each at their lowest found, and apart, from runs that aren't among those timed here. Atoms count as bonded within 1.22 times the sum of their covalent radii plus 0.1 Å, and hollows of different stacking aren't told apart.", "search": "The learned potential PET-MAD began 32 scans, and refined the lowest, which it also tried at 24 other places. Another learned potential climbed from 32 copies of the lowest tops. DFT tried 2 of the lowest paths, and a lower one may exist. Moves between sites and conformers are taken to be faster than the step. One calculator jumped between all these structures, which is the likely cause of any warning on its trajectory's energy.", "known_errors": ["Against 15 barriers of small molecules on Ru, Rh, Ir and NiAl, derived from measurements (three are those of functionals that match molecular beams, one of them RPBE), the mean absolute error was 0.41 eV (46% of the mean size) in rev-vdW-DF2, 0.50 (55%) in r²SCAN+rVV10, 0.35 (39%) in optB88-vdW and 0.16 (18%) in RPBE. On average rev-vdW-DF2 put the 7 from the gas 0.56 eV (77%) too low, the 5 splittings on the surface 0.29 eV (31%) too low and the 3 recombinations 0.28 eV (22%) too high. In rev-vdW-DF2, 29 differences between them of over 0.2 eV (0.87 on average) were 58% off, and 86% had the right sign. So rev-vdW-DF2 missed our pass mark (0.2 eV and 25%, with differences under 50% off and 85% right in sign). RPBE met it. Trends between faces are barely tested. No measured case had a halogen, a precursor or a large ligand, or was on Mo or a silicide.", "In all 26 whole reactions that were checked against tabulated enthalpies (of metal halides, carbonyls and RuO₄), all four methods put the way from the gaseous precursor to the film too far uphill, by a mean 1.6 to 1.9 eV a molecule (47% to 57% of the mean size). Their spread doesn't show this error, and how it's shared among the steps is unknown.", "A random 162 steps were searched again on PET-MAD alone, about three times as hard and from another seed. In rev-vdW-DF2 its top was over 0.1 eV lower (about 14% of a typical barrier) in 24, and that much higher in 11. Only 10 of the lower ones were converged saddles that lead to the products, and those were at most 0.5 eV lower.", "As a test of the program alone, VASP made r²SCAN+rVV10 single points on the same structures for 1099 steps of smaller fragments without spin. Its barriers differed from our DFT code's by a mean 0.004 eV (0.6% of their mean size), and by at most 0.03."], "outcome": "In DFT a rough band between a minimum of the reactants and one of the products showed no saddle above both, so the top is the highest minimum on it.", "top_above_the_reactants_eV": {"rev-vdW-DF2": 0.17, "r²SCAN+rVV10": 0.16, "optB88-vdW": 0.21, "RPBE": 0.73, "range": "0.57 eV, 180% of their mean size (0.05 eV without RPBE)"}, "reaction_energy_eV": {"rev-vdW-DF2": -0.43, "r²SCAN+rVV10": -0.43, "optB88-vdW": -0.33, "RPBE": 0.25, "range": "0.68 eV, 189% of their mean size (0.10 eV without RPBE)", "signs": "differ, but only by RPBE's"}, "rates": {"about": "By transition-state theory, at kT/h over the highest in free energy of the top and the two sides, with no tunnelling, diffusion or count of equivalent paths. Where two fragments meet, a constant is per site, and is to be multiplied by both coverages. The adsorbate's atoms vibrate harmonically on a rigid slab, with imaginary modes and those under 50 cm⁻¹ raised to that, which understates the entropy of what is loosely bound.", "°C": [200, 300, 400], "forward": {"rev-vdW-DF2_zero_point_change_to_the_top_eV": -0.04, "rev-vdW-DF2_prefactor_over_the_top_at_300_°C_per_s": "5.7e+12", "log10_rate_constant_per_s": {"rev-vdW-DF2": [11.2, 11.6, 11.8], "r²SCAN+rVV10": [11.3, 11.7, 11.9], "optB88-vdW": [10.8, 11.2, 11.5], "RPBE": [5.3, 6.7, 7.6], "range": [6.0, 5.0, 4.3], "range_without_RPBE": [0.5, 0.5, 0.4]}}, "backward": {"rev-vdW-DF2_zero_point_change_to_the_top_eV": 0.02, "rev-vdW-DF2_prefactor_over_the_top_at_300_°C_per_s": "2.7e+13", "log10_rate_constant_per_s": {"rev-vdW-DF2": [6.8, 8.0, 8.9], "r²SCAN+rVV10": [6.9, 8.1, 9.0], "optB88-vdW": [7.5, 8.6, 9.4], "RPBE": [8.1, 9.1, 9.8], "range": [1.3, 1.1, 0.9], "range_without_RPBE": [0.7, 0.6, 0.5]}}}, "in_rev-vdW-DF2": {"apart": {"Sc(C2H4)Cp2*": "C to 1 Al and 1 Sc; C to 1 Sc", "ScCp2*": "Sc to 3 Al and 1 Sc; C to 1 Sc (×5)", "C2H4*": "C to 1 Al and 1 Sc (×2); H to 1 Sc"}, "along_the_path": {"before": {"eV_against_the_top_on_the_structures_mesh": 0.0, "parting_Sc1–C5_Å": 2.93, "bonded": "Sc to 2 Al; C to 1 Al and 1 Sc (×2); H to 1 Sc (×2); C to 1 Sc"}, "top": {"eV_against_the_top_on_the_structures_mesh": 0.0, "parting_Sc1–C5_Å": 2.93, "bonded": "Sc to 2 Al; C to 1 Al and 1 Sc (×2); H to 1 Sc (×2); C to 1 Sc"}, "after": {"eV_against_the_top_on_the_structures_mesh": -0.1, "parting_Sc1–C5_Å": 4.36, "bonded": "Sc to 2 Al and 1 Sc; C to 1 Al and 1 Sc (×2); H to 1 Sc (×2); C to 1 Sc"}}, "at_the_top": {"bonds_to_the_slab_Å": {"Sc1–Al(s)": [3.16, 3.44], "C2–Al(s)": [2.17], "C2–Sc(s)": [2.35], "H4–Sc(s)": [2.2], "C5–Al(s)": [2.12], "C5–Sc(s)": [2.64], "C20–Sc(s)": [2.75], "H21–Sc(s)": [2.17]}, "own_bonds_Å": {"C2–C5": 1.53, "Sc1–C8": 2.53, "Sc1–C10": 2.52, "C8–C10": 1.42, "Sc1–C12": 2.48, "C10–C12": 1.42, "Sc1–C14": 2.5, "C12–C14": 1.42, "Sc1–C16": 2.51, "C8–C16": 1.42, "C14–C16": 1.41, "Sc1–C18": 2.51, "Sc1–C20": 2.51, "C18–C20": 1.43, "Sc1–C22": 2.52, "C20–C22": 1.42, "Sc1–C24": 2.47, "C22–C24": 1.41, "Sc1–C26": 2.48, "C18–C26": 1.41, "C24–C26": 1.43}, "bader_charge_e": -1.06, "bader_charges_e": {"Sc1": 1.59, "C2": -0.66, "C5": -0.7, "C8": -0.15, "C10": -0.15, "C12": -0.16, "C14": -0.12, "C16": -0.16, "C18": -0.14, "C20": -0.27, "C22": -0.14, "C24": -0.15, "C26": -0.12}, "work_function_eV": {"clean": 4.43, "with_it": 3.72}, "d_band_centre_of_the_bonded_atoms_when_clean_eV": 1.96, "largest_move_of_a_slab_atom_Å": 0.21, "wavenumbers_cm-1": "25 38 61 68 75 89 95 107 141 173 185 222 241 244 249 285 316 340 352 395 519 556 588 594 596 599 711 767 775 785 792 812 825 826 831 847 850 861 884 888 912 930 973 982 998 1013 1029 1041 1045 1046 1055 1060 1126 1128 1177 1220 1243 1340 1358 1363 1368 1389 1414 1422 1424 1428 1430 2739 2800 2876 2939 2967 3093 3104 3114 3126 3127 3132 3137 3152 3157", "structure_Å": "Sc1 0.00 0.00 2.95; C2 -3.92 1.54 1.73; H3 -4.08 2.33 2.49; H4 -4.77 0.84 1.93; C5 -2.55 0.87 1.79; H6 -2.52 -0.01 2.46; H7 -1.85 1.64 2.16; C8 -1.37 -2.10 3.28; H9 -2.20 -2.34 2.61; C10 -0.03 -2.51 3.12; H11 0.38 -3.15 2.34; C12 0.72 -2.01 4.21; H13 1.79 -2.17 4.38; C14 -0.17 -1.31 5.07; H15 0.08 -0.83 6.01; C16 -1.46 -1.35 4.48; H17 -2.36 -0.89 4.89; C18 2.08 1.36 3.34; H19 3.04 1.02 2.97; C20 1.17 2.19 2.62; H21 1.46 2.86 1.78; C22 0.06 2.46 3.47; H23 -0.77 3.13 3.23; C24 0.25 1.75 4.67; H25 -0.43 1.74 5.52; C26 1.51 1.09 4.59; H27 1.96 0.48 5.37; Al(s) 0.61 -1.01 0.02; Al(s) -1.49 0.77 -0.05; Sc(s) -4.26 0.05 -0.05; Al(s) -3.90 2.88 0.02; Sc(s) 1.16 1.83 -0.11"}}, "notes": ["Whatever has over nine atoms other than H is in a wider cell than the rest. Each energy is taken against its own cell's clean slab."], "run_times": ["a search for a fragment's poses with the learned potential PET-MAD (139 atoms): 1,140 s on 16 vCPUs (AMD EPYC).", "a search for a step's saddles with the learned potential PET-MAD (139 atoms): 3,626 s on 16 vCPUs (Intel Xeon).", "rev-vdW-DF2 search for a saddle and its ends in our DFT code, with the learned potential PET-MAD choosing the steps, 2 runs (139 atoms): 708 to 3,033 s each on 16 vCPUs (AMD EPYC, Intel Xeon).", "rev-vdW-DF2 relaxation of a slab in our DFT code (112 atoms): 53 s on 16 vCPUs (AMD EPYC).", "rev-vdW-DF2 single point on a slab in our DFT code, with a search for lower electronic states, 3 runs (112 to 139 atoms): 47 to 405 s each on 16 vCPUs (AMD EPYC).", "r²SCAN+rVV10 single point on a slab in our DFT code, with a search for lower electronic states, 2 runs (112 to 139 atoms): 153 to 184 s each on 16 vCPUs (AMD EPYC).", "optB88-vdW single point on a slab in our DFT code, with a search for lower electronic states, 2 runs (112 to 139 atoms): 37 to 42 s each on 16 vCPUs (AMD EPYC).", "RPBE single point on a slab in our DFT code, with a search for lower electronic states, 2 runs (112 to 139 atoms): 37 to 42 s each on 16 vCPUs (AMD EPYC).", "searches for saddles and their ends with a learned potential, and not DFT (139 atoms): 20 s on one shared H100.", "rev-vdW-DF2 force constants of an adsorbate by finite differences in our DFT code, 5 runs (139 atoms): 788 to 2,371 s each on 16 vCPUs (AMD EPYC, Intel Xeon)."]}